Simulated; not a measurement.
{"formula": "Nb3B3C", "space_group": "Cmcm", "property": "vacancy", "of": {"defect": "Nb vacancy", "site": ["Nb", "4c", 0, 0.0468, 0.25], "charge": 0}, "method": {"name": "r²SCAN supercell, relaxed in a fixed cell", "program": "dft", "known_error": "In 25 pure metals the vacancy's energy was 0.3 eV from the measured one on average and up to 1.1 eV off; no alloy or metallic compound was checked, and of magnetic compounds only two oxides, whose O vacancies were 0.3 and 0.9 eV too high."}, "notes": ["It is in a supercell of 126 atoms that repeats every 9.4 Å.", "In the compound the chemical potential of Nb is at most its element's, and wherever it is lower, the vacancy costs less by as much.", "An element's sites are numbered in the order in which the structure lists them."], "values": {"formation_energy_with_its_atom_put_in_its_element_eV": 3.28, "the_same_with_no_atom_moved_eV": 3.55, "element_as": "bcc Nb (space group Im-3m)", "change_of_net_moment_muB": 0.0}, "structure": {"cell": {"a": 3.265, "b": 28.697, "c": 3.131}, "sites": [["Nb", "4c", 0, 0.0468, 0.25], ["Nb", "4c", 0, 0.7126, 0.25], ["Nb", "4c", 0, 0.862, 0.25], ["B", "4c", 0, 0.421, 0.25], ["B", "4c", 0, 0.4845, 0.25], ["B", "4c", 0, 0.6124, 0.25], ["C", "4c", 0, 0.7877, 0.25]], "relaxed_in": "r²SCAN", "starting_structure": "a measured one from the Crystallography Open Database"}, "ground_state": {"method": "r²SCAN", "program": "dft", "energy_above_hull_meV_per_atom": 2, "magnetic_order": "none"}, "notes_on_the_results": {"notes": ["Of the sites that DFT relaxed, the cheapest is Nb1.", "Relaxing moves the nearest atoms: 12 B by 0.05 Å inwards on average.", "A learned potential (PET-OMat) gave DFT its first guesses, and found no other low minimum by pushing the atoms around this vacancy. Also relaxed: Nb3, 0.45 eV higher (its largest move is Nb's 0.08 Å). That comparison is only on the relaxation's coarser k-points. A further site was relaxed only with that potential, which puts Nb2 higher, though it can misrank them."]}, "run_times": {"this_property": ["Choice of a supercell: 1 s on 16 vCPUs (Intel Xeon).", "The learned potential PET-OMat, relaxations of a supercell with a vacancy (125 atoms, 3 defect positions): 43 s on 16 vCPUs (Intel Xeon).", "r²SCAN relaxation in a fixed cell, 3 runs (15 k-points): from 70 s (125 atoms, 4 steps) to 94 s (126 atoms, 4 steps) on 16 vCPUs (AMD EPYC), summing to 4.1 min.", "r²SCAN single point, 8 runs: from 36 s (14 atoms, 1,080 k-points) to 3.6 min (125 atoms, 120 k-points) on 16 vCPUs (AMD EPYC), summing to 13 min.", "r²SCAN single point (14 atoms, 135 k-points): 11 s on 4 vCPUs (AMD EPYC).", "Together these used 4.8 vCPU-hours.", "Its runs, timed or not, include those on the perfect crystal, but not any shared ones behind its element's energy."]}}